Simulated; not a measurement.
{"formula": "CsBaHgF6", "space_group": "Imma", "property": "altermagnetism and spin splitting", "method": {"name": "r²SCAN", "program": "dft", "known_error": "Its classing of a given order agreed with a second analysis for all 137 antiferromagnets in our tests, and r²SCAN overstated the largest splitting by 40% in the one metal that we set against photoemission (Yang et al., arXiv:2405.12575)."}, "notes": ["These values belong to the calculated collinear order, which may well not be the real one, and another order would have others.", "The remaining notes are on the crystal's structure and ground state.", "r²SCAN can choose the wrong magnetic order, or give one to a crystal that really has none."], "caution": "Some of these results are doubtful; see the notes after them.", "structure": {"cell": {"a": 8.315, "b": 8.453, "c": 10.872}, "sites": [["Cs", "4e", 0, 0.25, 0.655], ["Ba", "4c", 0.25, 0.25, 0.25], ["Hg", "4a", 0, 0, 0], ["F", "4e", 0, 0.25, 0.1005], ["F", "4e", 0, 0.25, 0.3849], ["F", "16j", 0.1759, 0.0381, 0.8666]], "relaxed_in": "r²SCAN", "starting_structure": "a calculated one from the Alexandria database"}, "values": {"is_altermagnet": true, "largest_spin_moment_within_a_sphere_μB": 0.32, "wave_type": "d", "mean_splitting_in_the_top_1_eV_of_filled_states_eV": 0.004, "mean_splitting_in_the_bottom_1_eV_of_empty_states_eV": 0.017, "largest_splitting_in_those_filled_states_eV": 0.059, "is_clearly_below_other_sorts_of_order": false, "best_other_order_less_best_altermagnet_meV_per_magnetic_atom": 0.4}, "ground_state": {"method": "r²SCAN", "program": "dft", "energy_above_hull_meV_per_atom": 29, "magnetic_order": "antiferromagnetic"}, "notes_on_the_results": {"notes": ["In the calculated order, spins are opposed in all of the Hg–Hg pairs at 4.23 Å. The real crystal's pattern can be another.", "It is an altermagnet, of d-wave type. No translation or inversion takes one spin's atoms to the other's, but a twofold rotation does. So the two spins' bands are split, with a sign that changes across two surfaces through Γ. Of the orders that were searched, the best that isn't an altermagnet lies within 0.5 meV per Hg of it, which is too close to rank. That compares the best order of each sort on the structure and k-points of the search's rougher runs, and so leaves out what each gains by relaxing. An order that alternates from cell to cell is no altermagnet. For each of the 4 distinct ways to double the cell, the one that is most like this order was also run, with no atom moved from this order's own relaxed structure. The lowest of those, which alternates across the (101) planes, lies 4.8 meV per Hg higher. The energy that is given for the best other order counts the lowest of the doubled cells too.", "The splittings leave out spin–orbit coupling, and are between each band and the same band of the other spin at its k-point. A mean splitting is over a mesh of 251 k-points that is skewed to keep off the planes where symmetry allows no splitting. The largest splitting found in the top 1 eV of the filled states is 0.059 eV, between −0.47 and −0.41 eV from the valence top, at the zone-boundary point k = (0, 0.5, 0.5). Bands are paired in order of energy, which understates a splitting where they cross. Here k is in the reciprocal axes of the conventional cell.", "The remaining notes are on the crystal's structure and ground state.", "At its size, the gap in r²SCAN is typically 20 to 40% too narrow, by our tests, and can be under half the real one."]}, "run_times": {"this_property": ["r²SCAN single point with band energies (18 atoms, 5×5×5 k-mesh, bands at 125 k-points, spin-polarised): 67 s on 16 vCPUs (Intel Xeon).", "r²SCAN single point, 5 runs (spin-polarised): from 25 s (18 atoms, 4×4×4 k-mesh) to 53 s (36 atoms, 32 k-points) on 16 vCPUs (Intel Xeon), summing to 3.3 min.", "Together these used 71 vCPU-minutes."]}}